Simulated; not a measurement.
{"formula": "TaNb4V", "space_group": "P-3m1", "property": "plasma frequency and Fermi velocity", "method": {"name": "r²SCAN", "program": "The DFT code and BoltzTraP2 26.3.1", "known_error": "In our tests on 28 metals, its plasma frequencies missed the measured ones by 13% in the median and were mostly too high, most of all in the magnets Fe and FeSn, at 1.7 and 2.6 times the measured."}, "notes": ["BoltzTraP2 interpolated the bands from 606 irreducible k-points. The sums over the Fermi surface are at 300 K, without spin–orbit coupling. The plasma frequency is Drude's, unscreened. All electrons are taken to have one mean free path λ, which isn't calculated. Correlations that make electrons heavier are left out.", "These are the figures of the magnetic order that is given, and can change much with that order.", "The remaining notes are on the crystal's structure and ground state.", "r²SCAN can give a metal moments that are too large, or that the real one lacks, and can choose the wrong order."], "structure": {"cell": {"a": 4.621, "c": 5.672}, "sites": [["Ta", "1a", 0, 0, 0], ["Nb", "2d", "1/3", "2/3", 0.1769], ["Nb", "2d", "1/3", "2/3", 0.6718], ["V", "1b", 0, 0, 0.5]], "relaxed_in": "r²SCAN", "starting_structure": "a calculated one from the Alexandria database"}, "values": {"plasma_frequency_eV": 5.03, "rms_fermi_velocity_1e5_m_per_s": 4.07, "resistivity_times_mean_free_path_1e-16_ohm_m2": 8.9, "lowest_plasma_frequency_eV": 4.72, "highest_plasma_frequency_eV": 5.61, "resistivity_times_mean_free_path_along_best_axis_1e-16_ohm_m2": 7.42, "resistivity_times_mean_free_path_along_worst_axis_1e-16_ohm_m2": 9.88, "spin_polarisation_of_current_percent": 7}, "ground_state": {"method": "r²SCAN", "program": "dft", "energy_above_hull_meV_per_atom": 53, "magnetic_order": "ferromagnetic"}, "notes_on_the_results": {"notes": ["The plasma frequency is 4.72 eV in the ab plane and 5.61 along c, with a root mean square of 5.03.", "The resistivity times λ is 9.88 × 10⁻¹⁶ Ω m² in the ab plane and 7.42 along c, with a harmonic mean of 8.90.", "The mean plasma frequency is 3.68 eV for the majority spin and 3.43 eV for the minority spin, which add in squares. In these sums the two spins have 0.54 and 0.48 states per eV and atom, with root-mean-square velocities of 4.09 and 4.05 × 10⁵ m/s. With one relaxation time, the current's spin polarisation is 7%, in favour of the majority spin."]}, "run_times": {"this_property": ["r²SCAN single point with band energies, 5 runs (6 atoms, 972 k-points, spin-polarised): from 15 s (bands at 231 k-points) to 35 s (bands at 606 k-points) on 16 vCPUs, summing to 1.8 min.", "BoltzTraP2, band interpolation and Boltzmann transport, 3 runs (6 atoms): from 9 s (13 bands, 94 irreducible k-points) to 14 s (14 bands, 606 irreducible k-points) on 4 vCPUs (Intel Xeon), summing to 35 s.", "Together these used 30 vCPU-minutes."]}}